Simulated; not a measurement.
{"formula": "GdSnGe", "space_group": "Cmcm", "property": "magnetic ground state among collinear orders", "method": {"name": "r²SCAN", "program": "dft", "known_error": "On compounds whose moments are Gd's in our tests, it told rightly whether a magnet has a net moment or is an antiferromagnet in 74 of 88, and gave a net moment to 14 of the 68 antiferromagnets. Its competing phases and elements may have used any of our builds. Put on one zero, their energies agreed within 0.13 meV per atom in nine of ten, but about one magnetic run in fifty ended in another state."}, "notes": ["The moments are spins alone, and a site's is that within a sphere whose radius is about 0.4 of its atom's shortest bond.", "The values with spin–orbit coupling rest on a further run, with no atom moved and the spins started along c. All the others leave it out.", "r²SCAN can choose the wrong magnetic order in a metal."], "caution": "Some of these results are doubtful; see the notes after them.", "structure": {"cell": {"a": 4.272, "b": 16.996, "c": 4.035}, "sites": [["Gd", "4c", 0, 0.0964, 0.25], ["Sn", "4c", 0, 0.7433, 0.25], ["Ge", "4c", 0, 0.4517, 0.25]], "relaxed_in": "r²SCAN", "starting_structure": "a calculated one from the Materials Project"}, "values": {"magnetic_order": "antiferromagnetic", "kind_of_order_is_decided_in_this_method": true, "net_moment_μB_per_formula_unit": 0.0, "site_moments_μB": {"Gd": [7.13, -7.13]}, "with_spin_orbit": {"sizes_of_spin_moments_μB": {"Gd": 7.1}}, "without_it_on_the_same_k_points": {"sizes_of_spin_moments_μB": {"Gd": 7.13}}, "list_of_orders": [{"order": "the ground state's order (spins opposed in all of the Gd–Gd pairs at 3.82 Å, none at 4.27 Å and all at 5.98 Å)", "energy_meV_per_magnetic_atom": -14.6}, {"order": "spins opposed in none of the Gd–Gd pairs at 3.82 Å, all at 4.27 Å and half at 5.98 Å", "energy_meV_per_magnetic_atom": -12.6}, {"order": "spins opposed in half of the Gd–Gd pairs at 3.82 Å, all at 4.27 Å and half at 5.98 Å", "energy_meV_per_magnetic_atom": -12.0}, {"order": "spins opposed in half of the Gd–Gd pairs at 3.82 Å, none at 4.27 Å and half at 5.98 Å", "energy_meV_per_magnetic_atom": -10.6}, {"order": "parallel spins", "energy_meV_per_magnetic_atom": 0}]}, "ground_state": {"method": "r²SCAN", "program": "dft", "energy_above_hull_meV_per_atom": 0}, "notes_on_the_results": {"notes": ["By their coarse meshes of k-points, the list's energies can be several meV off.", "Spins are opposed in all of the Gd–Gd pairs at 3.85 Å and in none at 4.04 Å. The spins form alternating (010) layers, 3.3 to 5.2 Å apart.", "This is the lowest state found from eight collinear starts. The list's distances and energies, per Gd, are from rougher runs with fewer k-points, on the structure relaxed from parallel spins. With the two compared states relaxed and with the full k-points, this state lies 13.7 meV per Gd below parallel spins. The list leaves out further states, from −8.7 up."]}}